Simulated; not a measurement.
{"formula": "Ca3BN3", "space_group": "P4/mmm", "property": "point defect", "of": {"defect": "interstitial H"}, "method": {"name": "r²SCAN supercell at one k-point, searched from several starting structures in PBEsol, corrected for its size, and set against HSE06's band edges", "program": "VASP 6.6.1, with our DFT code for the band edges and the permittivity, and pydefect 0.10.1 for the correction", "known_error": "Hydrogen's levels were 0.07 eV from measured ones on average in eight semiconductors; formation energies were 0.5 eV off for Schottky and Frenkel pairs, nearly all in halides, and a like calculation of neutral oxygen vacancies was 0.8 eV off."}, "notes": ["Charges from +1 to −3 were calculated, in a supercell of 56 atoms whose images lie 10.0 Å apart. There, at one mean-value k-point, away from Γ, VASP relaxed 19 defect structures with PBEsol, and then, with r²SCAN, the best at each charge that the defect held. A relaxation stops, often at its first step in the second functional, once it is predicted to gain under 4 meV more in the first or 8 meV in the second, and that gain is counted. One that runs out of steps may have up to 50 meV left. The size correction (after Kumagai and Oba) uses a static permittivity of 14.7 to 16.2 by axis."], "caution": "Some of these results are doubtful; see the notes after them.", "values": {"host_band_gap_eV": 1.33, "stable_charges": [1, -1], "further_charges_may_be_stable": true, "transition_levels": [{"charges": "+1/-1", "above_valence_band_eV": 1.18, "below_conduction_band_eV": 0.15}], "formation_energy_with_fermi_level_at_valence_band_top_eV": {"+1": -0.45, "-1": 1.91, "-2": 3.9, "-3": 5.45}, "formation_energy_with_fermi_level_in_mid_gap_eV": 0.21, "growth_for_these_energies": {"favours_the_defect": "most", "chemical_potentials_from_elements_at_0_K_eV": {"H": -0.71}, "in_equilibrium_with": ["H₂ gas at 1000 K and 1 bar"]}}, "structure": {"cell": {"a": 3.548, "c": 8.108}, "sites": [["Ca", "1a", 0, 0, 0], ["Ca", "2h", 0.5, 0.5, 0.2771], ["B", "1b", 0, 0, 0.5], ["N", "1c", 0.5, 0.5, 0], ["N", "2g", 0, 0, 0.334]], "relaxed_in": "r²SCAN", "starting_structure": "a measured one from the Crystallography Open Database"}, "ground_state": {"method": "r²SCAN", "program": "our DFT code", "energy_above_hull_meV_per_atom": 0, "magnetic_order": "none"}, "notes_on_the_results": {"notes": ["Aligned by the mean electrostatic potential, HSE06's valence-band top lies 0.38 eV below r²SCAN's, and its conduction-band bottom 0.08 eV above r²SCAN's, whose gap is 0.87 eV with the supercell's settings. Unless it is said below, a deep level stays put while those edges move, so its depth changes by that edge's shift.", "The level (+1/−1) is where those two charges cross, but the charge 0 may be stable between them, since not every starting structure settled in the search for a distortion that traps its electron. The charge of −1 may not be stable at all, since the state at a charge of 0 may lie lower.", "At a charge of +1, it has 1 N at 1.04 Å. At a charge of −1, it has 1 B at 1.33 Å and 2 Ca at 2.02 Å.", "Not every starting structure settled in the search for a distortion that traps an electron at a charge of +1, so a lower state at a charge of 0 may have been missed.", "These further numbers aren't settled. With a calculated band mass of 0.4 free-electron masses, a hydrogen-like model would bind the electron at a charge of 0 by roughly 0.022 eV.", "H₂ is taken as no richer than at 1000 K and 1 bar, and all else is at 0 K. With the Fermi level less than 0.45 eV above the valence-band top its energy is below zero, so it would form until it had pushed the Fermi level back.", "At a charge of −2, where it isn't stable, the last carriers may be the band's own, which only so small a cell holds near the defect. Only its likeliest places were calculated, so a lower one may have been missed. Only the nearest neighbours are listed, so longer bonds may be left out.", "The remaining notes are on the crystal's structure and ground state.", "At its size, the gap in r²SCAN is typically 20 to 40% too narrow, by our tests, and can be under half the real one."]}, "run_times": {"this_property": ["Our DFT code, r²SCAN single point (7 atoms, 100 k-points): 6 s on 4 vCPUs (AMD EPYC).", "Our DFT code, HSE06 single point (7 atoms, 144 k-points): 15 s on 16 vCPUs (AMD EPYC).", "Our DFT code, r²SCAN single point with band energies (7 atoms, 216 k-points, bands at 4 k-points): 6 s on 4 vCPUs (AMD EPYC).", "Our DFT code, r²SCAN DFPT Γ-point phonons, permittivity and Born charges with their ground state (7 atoms, 216 k-points, further k-points of its own for the field's response): 26 s on 16 vCPUs (AMD EPYC).", "pydefect, finite-size charge corrections, 21 runs: 2 to 3 s each on 4 vCPUs (AMD EPYC), summing to 53 s.", "Its runs, timed or not, include those on the perfect crystal, and any on an element, but not those behind its hull of competing phases."]}}